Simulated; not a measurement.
{"material": "amorphous Hf₅₆Zr₃₃La₁₁ oxide", "family": "amorphous high-κ oxides", "design": {"base": "Hf", "second": "Zr", "second_percent": 33, "third": "La", "third_percent": 11, "fourth": null, "fourth_percent": 0, "nitrogen": 0}, "nominal_atomic_percent": {"Hf": 19.02, "La": 3.74, "O": 66.04, "Zr": 11.21}, "method": "One cell of this glass, which learned potentials quenched from the melt and DFT then relaxed. One cell's values scatter about the glass's. Springs kept the hot anions from pairing. So fast a quench leaves more disorder than a real glass has, and the composition may really crystallise or unmix. VASP then calculated the cells in r²SCAN+rVV10 at one k-point, without spin. A cell counts as relaxed if no force is over 0.15 eV/Å. A learned potential proposes how the ions follow a strain or a field, and directions in which it slides are pinned. That can leave one cell's modulus a fifth too high. The moduli are Voigt's averages, an upper bound. Neighbours are counted within 1.32 times the cation's usual distance to its three nearest anions, and their means are over the cations. The mean bond length averages each kind of bond's median. The formation energy is from the elements' crystals and molecules, whose runs had their own cutoff and k-meshes, with no correction. The electrons' responses are plain r²SCAN's. The spectrum is of independent electrons on a finer mesh, with the empty bands raised by HSE06's shift. Tauc's line is fitted where α is 30,000 to 200,000 per cm, and no gap is given where it ends well below the cells' lowest transitions. The index is at 633 nm, from ε∞ in a finite field, with that spectrum's dispersion.", "check_against_measurements": {"summary": "Against measurements on dense films and bulk glasses of oxides and oxynitrides, this method's mean error, and its root-mean-square error in a change, were: density 1% low and 5% (45 cases); Young's modulus 18% low and 21% (29 cases); index 1% high and 3% (34 cases); dielectric constant κ 3% low and 37% (76 cases); Tauc gap 13% low and 23% (31 cases, and 1 with no value). Over amorphous materials of all sorts, they were 1% high and 2% for 50 bond lengths, and 1% high and 13% for 53 coordination numbers. No formation energy or thermal conductivity was compared.", "properties": {"density": {"bar": "met", "least_change_taken_as_resolved": "12%"}, "Young's modulus": {"bar": "missed, with an error in a change of 21% (23% among films), against a bar of 11% and 64% for predicting no change", "least_change_taken_as_resolved": "26%"}, "refractive index": {"bar": "missed, with an error in a change of 4.1% among films, against a bar of 3.5% and 19% for predicting no change", "least_change_taken_as_resolved": "7%"}, "dielectric constant κ": {"bar": "missed, with an error in a change of 37% (45% among films), against a bar of 15% and 90% for predicting no change", "least_change_taken_as_resolved": "57%"}, "Tauc gap": {"bar": "missed, with an error in a change of 23%, against a bar of 9% and 39% for predicting no change", "least_change_taken_as_resolved": "26%"}, "mean bond length": {"bar": "missed, with an error in a change of 2.7% among films, against a bar of 2% and 22% for predicting no change", "least_change_taken_as_resolved": "4%"}, "mean coordination number": {"bar": "missed, with an error in a change of 13% (15% among films), against a bar of 10% and 69% for predicting no change", "least_change_taken_as_resolved": "17%"}}}, "known_limit": "In the comparison with measurements, five of nine films with much La or Zr had a calculated κ of 1.6 to 1.8 times the measured one, though two of LaLuO₃ had a third too little. So a rise in κ that comes from adding either may not be real.", "atoms_in_the_cell": {"Hf": 19, "La": 2, "O": 65, "Zr": 12}, "density_g_per_cm3": 7.482, "youngs_modulus_gpa": 132.614, "mean_coordination": 6.515, "mean_bond_length_angstrom": 2.139, "formation_energy_ev_per_atom": -3.674, "bulk_modulus_gpa": 110.803, "shear_modulus_gpa": 50.985, "failures": [], "structure_from_the_learned_potential": {"cubic_cell_side_angstrom": 10.888, "positions_angstrom": {"Hf": [[5.075, 10.749, 2.667], [5.923, 6.987, 2.424], [7.8, 3.552, 9.28], [4.955, 7.885, 5.203], [7.996, 7.793, 10.275], [1.091, 6.671, 6.231], [7.868, 0.243, 0.322], [7.74, 9.501, 3.995], [2.532, 7.858, 1.891], [8.296, 5.01, 1.167], [8.255, 7.839, 6.735], [2.379, 9.809, 5.212], [5.208, 1.935, 5.153], [2.388, 0.231, 0.487], [2.663, 3.8, 6.237], [2.216, 1.894, 3.49], [10.452, 0.109, 2.799], [10.649, 8.356, 0.842], [7.65, 1.748, 3.288]], "La": [[0.251, 9.44, 7.957], [0.363, 5.958, 9.49]], "O": [[10.26, 8.196, 9.665], [4.088, 6.635, 1.475], [7.068, 9.77, 9.777], [0.63, 7.275, 2.601], [1.085, 4.081, 10.622], [5.935, 3.574, 10.1], [2.157, 10.787, 7.021], [1.308, 1.584, 10.297], [10.77, 5.763, 4.873], [6.467, 0.35, 4.523], [5.119, 10.008, 8.438], [7.327, 2.195, 1.213], [3.898, 3.916, 0.558], [1.754, 7.387, 8.085], [3.892, 1.601, 10.072], [8.068, 6.017, 5.771], [5.379, 1.079, 7.028], [5.558, 1.886, 2.861], [6.689, 8.828, 5.759], [7.688, 1.405, 9.236], [7.441, 7.513, 8.453], [7.431, 4.069, 7.4], [2.932, 5.847, 6.08], [4.79, 3.698, 6.41], [7.345, 5.602, 10.241], [8.691, 9.868, 7.427], [3.653, 8.582, 6.519], [2.985, 10.052, 9.714], [3.552, 5.116, 9.064], [9.572, 4.394, 8.724], [9.372, 6.655, 0.673], [9.744, 0.791, 0.853], [5.628, 0.229, 0.536], [8.859, 9.341, 0.424], [9.199, 8.446, 5.01], [1.09, 1.159, 1.892], [9.81, 9.121, 2.699], [3.538, 1.235, 1.825], [1.507, 7.323, 0.229], [4.63, 7.361, 9.661], [9.502, 3.316, 5.533], [6.812, 3.13, 4.668], [1.132, 3.474, 2.488], [6.321, 7.912, 0.576], [2.789, 2.556, 7.834], [5.643, 8.869, 3.418], [7.279, 10.671, 2.279], [5.474, 6.167, 4.236], [8.957, 0.309, 4.143], [3.603, 2.988, 4.469], [6.324, 5.145, 1.65], [10.104, 6.944, 7.261], [3.114, 8.329, 3.93], [9.638, 2.366, 2.826], [9.233, 5.125, 2.933], [3.783, 0.336, 4.348], [1.223, 9.656, 1.375], [9.196, 3.595, 0.164], [1.123, 0.197, 4.176], [3.838, 9.472, 1.325], [7.799, 7.513, 2.981], [0.864, 8.649, 5.81], [1.245, 2.925, 5.041], [0.855, 4.786, 7.157], [5.409, 6.554, 6.778]], "Zr": [[5.25, 2.322, 0.777], [9.75, 7.094, 3.585], [5.002, 9.281, 10.363], [6.288, 4.867, 5.824], [10.575, 3.822, 3.945], [5.09, 5.471, 10.682], [0.064, 2.618, 0.814], [2.729, 3.309, 9.798], [3.75, 6.91, 7.922], [6.983, 10.801, 7.98], [9.48, 4.792, 6.781], [3.635, 0.568, 8.2]]}}, "structure_relaxed_by_dft": {"cubic_cell_side_angstrom": 10.88, "positions_angstrom": {"Hf": [[5.079, 10.752, 2.669], [5.895, 6.987, 2.423], [7.812, 3.546, 9.261], [4.944, 7.876, 5.199], [8.0, 7.786, 10.242], [1.092, 6.684, 6.19], [7.866, 0.249, 0.32], [7.739, 9.48, 3.975], [2.509, 7.867, 1.904], [8.265, 4.97, 1.168], [8.259, 7.816, 6.717], [2.376, 9.825, 5.216], [5.212, 1.926, 5.156], [2.389, 0.238, 0.503], [2.673, 3.809, 6.234], [2.222, 1.91, 3.485], [10.472, 0.083, 2.764], [10.616, 8.327, 0.846], [7.665, 1.738, 3.303]], "La": [[0.247, 9.446, 7.966], [0.397, 5.953, 9.454]], "O": [[10.182, 8.116, 9.657], [4.069, 6.659, 1.464], [7.047, 9.749, 9.788], [0.636, 7.265, 2.615], [1.092, 4.09, 10.62], [5.964, 3.582, 10.114], [2.148, 10.787, 7.019], [1.316, 1.598, 10.295], [10.747, 5.747, 4.862], [6.475, 0.344, 4.521], [5.1, 9.992, 8.458], [7.337, 2.213, 1.239], [3.899, 3.931, 0.549], [1.751, 7.394, 8.05], [3.893, 1.607, 10.078], [8.065, 5.999, 5.745], [5.378, 1.057, 7.03], [5.57, 1.886, 2.88], [6.693, 8.799, 5.741], [7.701, 1.395, 9.235], [7.401, 7.531, 8.424], [7.437, 4.068, 7.388], [2.935, 5.859, 6.036], [4.794, 3.682, 6.41], [7.368, 5.612, 10.229], [8.698, 9.833, 7.437], [3.654, 8.602, 6.512], [2.944, 10.06, 9.708], [3.549, 5.115, 9.039], [9.577, 4.403, 8.711], [9.321, 6.667, 0.781], [9.749, 0.787, 0.857], [5.628, 0.247, 0.532], [8.87, 9.358, 0.392], [9.199, 8.414, 4.99], [1.109, 1.176, 1.883], [9.768, 9.089, 2.68], [3.55, 1.251, 1.839], [1.495, 7.361, 0.223], [4.61, 7.366, 9.654], [9.52, 3.274, 5.546], [6.83, 3.117, 4.677], [1.144, 3.487, 2.495], [6.315, 7.891, 0.575], [2.784, 2.546, 7.827], [5.613, 8.86, 3.412], [7.263, 10.658, 2.269], [5.474, 6.152, 4.231], [8.966, 0.279, 4.111], [3.621, 2.991, 4.464], [6.295, 5.144, 1.638], [10.103, 6.925, 7.235], [3.089, 8.327, 3.937], [9.666, 2.335, 2.83], [9.195, 5.07, 2.933], [3.792, 0.339, 4.358], [1.181, 9.674, 1.403], [9.196, 3.587, 0.144], [1.136, 0.205, 4.152], [3.813, 9.501, 1.333], [7.756, 7.504, 2.999], [0.857, 8.67, 5.813], [1.265, 2.928, 5.042], [0.881, 4.795, 7.142], [5.396, 6.55, 6.768]], "Zr": [[5.25, 2.338, 0.805], [9.707, 7.064, 3.548], [4.999, 9.267, 10.38], [6.282, 4.864, 5.811], [10.569, 3.805, 3.95], [5.087, 5.482, 10.675], [0.067, 2.631, 0.817], [2.73, 3.309, 9.785], [3.746, 6.914, 7.914], [6.973, 10.768, 7.981], [9.486, 4.783, 6.764], [3.628, 0.567, 8.21]]}}, "run_times": ["melt and quench on the learned potential PET-MAD-S 1.6 (with VASP's single points, to correct its pressure), 6 runs (98 to 100 atoms): 7,110 to 9,488 s each on 4 vCPUs (AMD EPYC).", "r²SCAN+rVV10 relaxation in VASP, 6 runs (98 to 100 atoms): 499 to 4,974 s each on 16 vCPUs (AMD EPYC, Intel Xeon).", "r²SCAN response to a field in VASP, 4 runs (100 atoms): 1,990 to 4,044 s each on 16 vCPUs (AMD EPYC).", "r²SCAN+rVV10 force constants in VASP, 4 runs (100 atoms): 772 to 1,202 s each on 16 vCPUs (AMD EPYC).", "r²SCAN+rVV10 elastic constants in VASP, 6 runs (98 to 100 atoms): 1,135 to 3,195 s each on 16 vCPUs (AMD EPYC, Intel Xeon).", "HSE06 levels in VASP, 4 runs (100 atoms): 227 to 382 s each on 16 vCPUs (AMD EPYC, Intel Xeon).", "r²SCAN optical spectrum in VASP, 4 runs (100 atoms): 720 to 1,293 s each on 16 vCPUs (AMD EPYC, Intel Xeon)."]}